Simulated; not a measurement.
{"formula": "Y5Mg2Fe2", "space_group": "Cmce", "property": "electric field gradients and quadrupole couplings", "method": {"name": "r²SCAN", "program": "dft", "known_error": "In our tests on 74 crystals, none a known magnet or with a U, 83 quadrupole couplings lay typically 10% from the measured ones, but small ones can be far off, and in four salts with nearly degenerate d orbitals Fe's Mössbauer splittings were mostly 1.6 to 3 times too large."}, "notes": ["The gradients are for atoms at rest. Vzz is the tensor's principal value of largest size. A coupling is the size of eQVzz/h, for the isotope's tabulated quadrupole moment Q (Stone, IAEA, INDC(NDS)-0833, 2021). A site's number counts its element's sites in the structure's order.", "The remaining notes are on the crystal's structure and ground state.", "r²SCAN puts the magnetic metals Cr, Fe and Co too low in energy beside many of their compounds, so one that has been made can seem unstable, most of all where that element is among its competing phases.", "r²SCAN can give a metal moments that are too large, or that the real one lacks, and can choose the wrong order."], "caution": "Some of these results are doubtful; see the notes after them.", "structure": {"cell": {"a": 17.659, "b": 7.33, "c": 7.354}, "sites": [["Y", "4a", 0, 0, 0], ["Y", "16g", 0.1173, 0.193, 0.3094], ["Mg", "8d", 0.2335, 0, 0], ["Fe", "8f", 0, 0.1045, 0.6057]], "relaxed_in": "r²SCAN", "starting_structure": "a calculated one from the Alexandria database"}, "values": {"sites": {"Y1": {"Vzz_1e21_V_per_m2": 4.0, "asymmetry": 0.56}, "Y2": {"Vzz_1e21_V_per_m2": -2.27, "asymmetry": 0.26}, "Mg": {"Vzz_1e21_V_per_m2": -0.99, "asymmetry": 0.21, "Vzz_axis": "along a", "isotope": "25Mg", "quadrupole_coupling_size_MHz": 4.76, "highest_NQR_line_MHz": 1.42}, "Fe": {"Vzz_1e21_V_per_m2": -3.48, "asymmetry": 0.24}}}, "ground_state": {"method": "r²SCAN", "program": "dft", "energy_above_hull_meV_per_atom": 125, "magnetic_order": "antiferromagnetic"}, "notes_on_the_results": {"notes": ["At Y1, Y2 and Fe, a coarser mesh of k-points may change the gradient by up to a quarter, or by 0.04 × 10²¹ V/m² where it is small.", "The gradients are those of the magnetic state, whose order, uneven filling of the orbitals or slight distortion can give a site a gradient or an asymmetry that the structure's symmetry forbids. Where it makes a site's atoms differ, the largest is given. Vzz runs from −0.99 to −0.90 at Mg, from −2.27 to −2.02 at Y2 and from −3.48 to +1.71 at Fe. An NQR line leaves out the hyperfine field of that order, which would split it.", "The remaining notes are on the crystal's structure and ground state.", "In its magnetic order, a distortion strains the crystal by up to 1.0% and shifts atoms by up to 0.03 Å, which is averaged out in the structure that is given."]}, "run_times": {"this_property": ["r²SCAN single point with electric field gradients, 2 runs (36 atoms, spin-polarised): 7.0 min (72 k-points) and 13 min (120 k-points) on 16 vCPUs (Intel Xeon)."]}}